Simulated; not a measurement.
{"formula": "Na(O2)4", "space_group": "R-3m", "property": "magnetic ground state among collinear orders", "method": {"name": "r²SCAN", "program": "dft", "known_error": "On oxides and halides that come out as metals without a U in our tests, it told rightly whether a magnet has a net moment or is an antiferromagnet in 25 of 44, and gave moments to 32 of 38 that have no magnetic order. Its competing phases and elements may have used any of our builds. Put on one zero, their energies agreed within 0.13 meV per atom in nine of ten, but about one magnetic run in fifty ended in another state."}, "notes": ["The moments are spins alone, and a site's is that within a sphere whose radius is about 0.4 of its atom's shortest bond.", "A label such as O2 counts that element's sites, in the structure's order.", "r²SCAN can give a metal moments that are too large, or that the real one lacks, and can choose the wrong order."], "caution": "Some of these results are doubtful; see the notes after them.", "structure": {"cell": {"a": 5.925, "c": 13.32}, "sites": [["Na", "3a", 0, 0, 0], ["O", "6c", 0, 0, 0.4548], ["O", "18h", 0.162, 0.838, 0.787]], "relaxed_in": "r²SCAN", "starting_structure": "a guess, made by putting other elements into another crystal's structure, and relaxing or resizing it with learned potentials"}, "values": {"magnetic_order": "ferrimagnetic", "kind_of_order_is_decided_in_this_method": false, "net_moment_μB_per_formula_unit": 3.0, "magnetisation_T": 0.26, "site_moments_μB": {"O2": 0.49, "O1": -0.54}, "spin_polarisation_at_fermi_level_percent": -100, "whole_band_gap_of_the_insulating_spin_eV": 1.99, "list_of_orders": [{"order": "the ground state's order (spins opposed in none of the O2–O2 pairs at 2.88 Å, all of the O1–O2 pairs at 2.96 Å and all at 3.62 Å)", "energy_meV_per_magnetic_atom": -35}, {"order": "spins opposed in none of the O2–O2 pairs at 2.88 Å, all of the O1–O2 pairs at 2.96 Å and none at 3.62 Å", "energy_meV_per_magnetic_atom": -34}, {"order": "spins opposed in 2/3 of the O2–O2 pairs at 2.88 Å, 1/3 of the O1–O2 pairs at 2.96 Å and 1/3 at 3.62 Å", "energy_meV_per_magnetic_atom": -7.0}, {"order": "parallel spins", "energy_meV_per_magnetic_atom": 0}]}, "ground_state": {"method": "r²SCAN", "program": "dft", "energy_above_hull_meV_per_atom": 19}, "notes_on_the_results": {"notes": ["By their coarse meshes of k-points, the list's energies can be several meV off.", "The polarisation is averaged over about 0.1 eV, and is negative since it favours the minority spin.", "The crystal's relaxation began in space group Cm with 9 atoms in the primitive cell, and ended within 0.03 Å of the higher symmetry of space group R-3m.", "Learned potentials relaxed some other structures of this formula and put them higher, and DFT didn't calculate them, so one may still be lower.", "The magnetic order is undecided, since the lowest states are too close to rank with confidence. One of them has opposed spins and no net moment, and the values are for another. Spins are parallel out to 2.88 Å, and opposed in all of the O1–O2 pairs at 2.96 Å and in none of the O2–O2 pairs at 3.04 Å.", "This is the lowest state found from 35 collinear starts. The list's distances and energies, per O, are from rougher runs with fewer k-points, on one structure close to the final one. With the two compared states relaxed and with the full k-points, this state lies 7.7 meV per O below the state that parallel spins led to. Some spins of a parallel start turned over by themselves, so there is no relaxed parallel state to compare with. The list leaves out further states, from −6.7 up.", "It is a half-metal, with its gap in the majority spin. The crystal's O₂ or O₃ groups have unpaired electrons, which r²SCAN spreads into a band. The superoxides of K, Rb and Cs are really insulators (Kováčik et al., 2012, arXiv:1206.1423), and this crystal may well be one too."]}}